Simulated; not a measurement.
{"formula": "Y2Ir3PdSi4", "space_group": "P-4m2", "property": "electric field gradients and quadrupole couplings", "method": {"name": "r²SCAN", "program": "our DFT code", "known_error": "These runs use's own PAW data, which differ from the ground state's."}, "notes": ["The gradients are for atoms at rest. Vzz is the tensor's principal value of largest size. A coupling is the size of eQVzz/h, for the isotope's tabulated quadrupole moment Q (Stone, IAEA, INDC(NDS)-0833, 2021). A site's number counts its element's sites in the structure's order.", "Spin–orbit coupling is left out, which can move the gradients at and beside Ir. In our tests it moved some heavy elements' by next to nothing, and Bi's in Bi₂Se₃ by over half."], "caution": "Some of these results are doubtful; see the notes after them.", "values": {"sites": {"Y": {"Vzz_1e21_V_per_m2": 4.66, "asymmetry": 0.27}, "Ir1": {"Vzz_1e21_V_per_m2": -6.53, "asymmetry": 0.0, "Vzz_axis": "along c", "isotope": "191Ir", "quadrupole_coupling_size_MHz": 129, "highest_NQR_line_MHz": 64.4}, "Ir2": {"Vzz_1e21_V_per_m2": -2.76, "asymmetry": 0.09, "Vzz_axis": "at right angles to c", "isotope": "191Ir", "quadrupole_coupling_size_MHz": 54.4, "highest_NQR_line_MHz": 27.2}, "Pd": {"Vzz_1e21_V_per_m2": 3.22, "asymmetry": 0.0, "isotope": "105Pd", "quadrupole_coupling_size_MHz": 51.3, "highest_NQR_line_MHz": 15.4}, "Si1": {"Vzz_1e21_V_per_m2": -1.73, "asymmetry": 0.0}, "Si2": {"Vzz_1e21_V_per_m2": -1.97, "asymmetry": 0.0}, "Si3": {"Vzz_1e21_V_per_m2": -2.37, "asymmetry": 0.87}}}, "structure": {"cell": {"a": 4.104, "c": 9.918}, "sites": [["Y", "2g", 0, 0.5, 0.258], ["Ir", "1a", 0, 0, 0], ["Ir", "2g", 0, 0.5, 0.6275], ["Pd", "1b", 0.5, 0.5, 0], ["Si", "1c", 0.5, 0.5, 0.5], ["Si", "1d", 0, 0, 0.5], ["Si", "2g", 0, 0.5, 0.8643]], "relaxed_in": "r²SCAN", "starting_structure": "a calculated one from the Alexandria database"}, "ground_state": {"method": "r²SCAN", "program": "our DFT code", "energy_above_hull_meV_per_atom": 43, "magnetic_order": "none"}, "notes_on_the_results": {"notes": ["At Ir2, a coarser mesh of k-points changes the gradient by 9%.", "By Löwdin's projections in our DFT code, Ir1's d orbitals hold 8.12 electrons, and dxy + dx²−y² − (dxz + dyz)/2 − dz² is −0.11, with z along the axis of Vzz; Ir2's d orbitals hold 8.16 electrons, and dxy + dx²−y² − (dxz + dyz)/2 − dz² is +0.02, with z along the axis of Vzz. These counts move charge from anions to cations, so they compare only between sites with like neighbours, and to about 0.03 electron. A positive imbalance makes Vzz more positive, but uneven p orbitals, which aren't counted, often outweigh it.", "The gradient at Pd is what is left of large parts that cancel. In our repeats of gradients over 0.3 × 10²¹ V/m² that passed our other checks, our DFT code's and VASP's sizes differed by over a quarter at 3 of 36 sites of Pd.", "The gradient at Ir1 and Ir2 is less sure than the known error says.", "At Y, Pd, Si1, Si2 and Si3, a coarser mesh of k-points may change the gradient by up to a quarter, or by 0.04 × 10²¹ V/m² where it is small.", "Where the asymmetry is near 1, Vzz's sign and axis say little."]}, "run_times": {"this_property": ["Our DFT code, r²SCAN single point with electric field gradients (10 atoms, 2,352 k-points): 2.5 min on 4 vCPUs (Intel Xeon).", "Our DFT code, r²SCAN single point with electric field gradients on a coarser k-mesh as a check (10 atoms, 1,152 k-points): 84 s on 4 vCPUs (Intel Xeon).", "Our DFT code, r²SCAN single point (10 atoms, 576 k-points): 39 s on 4 vCPUs (Intel Xeon).", "Together these used 18 vCPU-minutes."]}}